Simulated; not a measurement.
{"formula": "Hf3N2", "space_group": "R-3c", "property": "orbital make-up of the electronic states", "method": {"name": "r²SCAN, with Löwdin's projections of the states", "program": "our DFT code", "known_error": "In our tests on 61 crystals, our DFT code and VASP agreed within 0.05 eV on a centre and 1 point on a share nine times in ten, but another choice of orbitals often changes a share by 10 to 60% of itself, and typically moves a centre by 0.1 eV, or by 0.3 for an early metal's d and 0.7 for a metal's p."}, "notes": ["Our DFT code projects the states on free atoms' orbitals, made orthogonal by Löwdin's method, and our own script averages over energy, so counts and shares are approximate.", "A shell's centre is the mean energy of the middle 80% of its filled states, over all its element's atoms, and its marks are the means around their 10% and 90% points. Its count includes its share of the bonds, so a formally empty shell has one too.", "What a shell has below the lowest energy that is counted, as in the 2s bands of N, O and F, is left out, so its count can be short.", "Energies are from the Fermi level, and states are counted down to −12 eV. A shell may have gaps between its marks, so its centre is a mean and needn't be a level. Weight in a distant band can pull a mark far out, and the centre too.", "Densities of states are of both spins, and are converged to about 5%, except beside narrow peaks and in dips. Those at the Fermi level are averaged over about 0.1 eV, so beside a steep edge they take in its tail.", "The rest of the states lies in shells that aren't named, such as most elements' outer s, or in no orbital, as between the atoms. Most metals' empty p shells aren't projected on, so their neighbours' counts and shares take in part of that weight.", "These states are calculated without spin–orbit coupling, which would split Hf 5d."], "values": {"filled_shells": {"Hf 5d": {"electrons_per_atom": 2.7, "centre_eV": -2.65, "lower_mark_eV": -6.2, "upper_mark_eV": -0.4}, "N 2p": {"electrons_per_atom": 4.1, "centre_eV": -4.98, "lower_mark_eV": -6.6, "upper_mark_eV": -3.3}}, "states_at_the_fermi_level_per_eV_per_atom": 0.31, "mean_states_per_eV_per_atom_in_ranges_from_the_fermi_level": {"−1.5 to 0 eV": 0.56, "−0.3 to 0 eV": 0.51, "0 to 0.3 eV": 0.24, "0 to 1.5 eV": 0.29}, "shares_at_the_fermi_level_percent": {"Hf 5d": 79, "N 2p": 11, "the rest": 10}, "states_at_the_fermi_level_per_eV_per_atom_of_its_element": {"Hf 5d": 0.4, "N 2p": 0.084}}, "structure": {"cell": {"a": 5.571, "c": 15.437}, "sites": [["Hf", "18e", 0.3265, 0, 0.25], ["N", "12c", 0, 0, 0.1621]], "relaxed_in": "r²SCAN", "starting_structure": "a calculated one from the Alexandria database"}, "ground_state": {"method": "r²SCAN", "program": "our DFT code", "energy_above_hull_meV_per_atom": 54, "magnetic_order": "none"}, "notes_on_the_results": {"notes": ["Within 1.5 eV of the Fermi level the density of states, per eV and atom and averaged over about 0.1 eV, is highest (0.78) at −0.35 eV. It stays above half of that from −1.83 to −0.08 eV, which reaches beyond those 1.5 eV. Within 1.5 eV of the Fermi level it is lowest (0.15) at the upper end of that range.", "The remaining notes are on the crystal's structure and ground state.", "The crystal lies 54 meV per atom above another structure of this formula, one from the Materials Project in space group R-3m."]}, "run_times": {"this_property": ["Our DFT code, r²SCAN single point with density of states (10 atoms, 8×8×8 k-mesh, 14×14×14 k-mesh for the density of states): 24 s on 16 vCPUs (AMD EPYC)."]}}